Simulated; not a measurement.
{"formula": "GaAlTeO6", "space_group": "P4_2nm", "property": "infrared spectrum", "method": {"name": "r²SCAN, from the harmonic vibrations at Γ and the Born charges", "program": "dft", "known_error": "In our tests of r²SCAN on 200 measured infrared and Raman lines of 41 crystals, half of the frequencies were within 1.6% and nine in ten within 7%, soft ones worst, but no intensity was compared with a measurement."}, "notes": ["By symmetry, the optical modes are 3B1 + 9B2, seen in Raman spectra alone; 8A1 + 14E, seen in both Raman and infrared spectra; and 3A2, seen in neither.", "Only a few kinds of bond are examined in naming a mode's motion, so it may also stretch others.", "The lines are at their harmonic, transverse frequencies. Stability away from Γ wasn't calculated. Intensities are areas, averaged over directions and for a mole of the formula as it's written. A relative one has the largest as 100, and is null where symmetry forbids the line. Brackets give the direction of the field that is absorbed. Only the main shares of the kinetic energy are given.", "The values leave out spin–orbit coupling.", "The remaining notes are on the crystal's structure and ground state.", "The gap in r²SCAN is typically 20 to 30% too narrow, by our tests."], "structure": {"cell": {"a": 4.506, "c": 8.854}, "sites": [["Ga", "2a", 0, 0, 0], ["Al", "2a", 0, 0, 0.3303], ["Te", "2a", 0, 0, 0.6654], ["O", "4c", 0.1907, 0.1907, 0.4973], ["O", "4c", 0.1965, 0.1965, 0.1697], ["O", "4c", 0.1988, 0.1988, 0.8283]], "relaxed_in": "r²SCAN", "starting_structure": "a calculated one from the Alexandria database"}, "values": {"infrared_active_lines": 22, "strongest_line_cm-1": 517, "its_intensity_km_per_mol": 2040, "total_intensity_km_per_mol": 6958, "highest_polar_longitudinal_frequency_cm-1": 824, "lines": [{"frequency_cm-1": 132, "symmetry": "E (⊥ c)", "relative_intensity": 0, "raman_active": true, "kinetic_energy": "Te 52%, Ga 39%"}, {"frequency_cm-1": 154, "symmetry": "B1", "relative_intensity": null, "raman_active": true, "kinetic_energy": "O 100%"}, {"frequency_cm-1": 187, "symmetry": "E (⊥ c)", "relative_intensity": 0, "raman_active": true, "kinetic_energy": "Ga 43%, Al 22%, Te 19%"}, {"frequency_cm-1": 203, "symmetry": "B2", "relative_intensity": null, "raman_active": true, "kinetic_energy": "Te 50%, Ga 35%"}, {"frequency_cm-1": 234, "symmetry": "E (⊥ c)", "relative_intensity": 15, "raman_active": true, "kinetic_energy": "Ga 73%"}, {"frequency_cm-1": 238, "symmetry": "A2", "relative_intensity": null, "raman_active": false, "kinetic_energy": "O 100%"}, {"frequency_cm-1": 278, "symmetry": "B2", "relative_intensity": null, "raman_active": true, "kinetic_energy": "Ga 47%, Te 32%, O 19%"}, {"frequency_cm-1": 288, "symmetry": "A2", "relative_intensity": null, "raman_active": false, "kinetic_energy": "O 100%"}, {"frequency_cm-1": 306, "symmetry": "E (⊥ c)", "relative_intensity": 18, "raman_active": true, "kinetic_energy": "O 80%"}, {"frequency_cm-1": 320, "symmetry": "E (⊥ c)", "relative_intensity": 0, "raman_active": true, "kinetic_energy": "O 84%"}, {"frequency_cm-1": 321, "symmetry": "A1 (∥ c)", "relative_intensity": 5, "raman_active": true, "kinetic_energy": "Ga 74%, Te 21%"}, {"frequency_cm-1": 331, "symmetry": "E (⊥ c)", "relative_intensity": 40, "raman_active": true, "kinetic_energy": "O 76%, Te 17%"}, {"frequency_cm-1": 371, "symmetry": "E (⊥ c)", "relative_intensity": 24, "raman_active": true, "kinetic_energy": "Al 80%", "motion": "stretches Al–O"}, {"frequency_cm-1": 377, "symmetry": "B1", "relative_intensity": null, "raman_active": true, "kinetic_energy": "O 100%"}, {"frequency_cm-1": 397, "symmetry": "B2", "relative_intensity": null, "raman_active": true, "kinetic_energy": "Al 57%, O 37%"}, {"frequency_cm-1": 401, "symmetry": "E (⊥ c)", "relative_intensity": 16, "raman_active": true, "kinetic_energy": "Al 49%, O 21%, Te 17%"}, {"frequency_cm-1": 424, "symmetry": "B1", "relative_intensity": null, "raman_active": true, "kinetic_energy": "O 100%"}, {"frequency_cm-1": 449, "symmetry": "A1 (∥ c)", "relative_intensity": 10, "raman_active": true, "kinetic_energy": "Al 44%, Te 31%, O 22%"}, {"frequency_cm-1": 451, "symmetry": "A2", "relative_intensity": null, "raman_active": false, "kinetic_energy": "O 100%"}, {"frequency_cm-1": 471, "symmetry": "E (⊥ c)", "relative_intensity": 0, "raman_active": true, "kinetic_energy": "O 93%"}, {"frequency_cm-1": 517, "symmetry": "A1 (∥ c)", "relative_intensity": 100, "raman_active": true, "kinetic_energy": "O 48%, Al 47%", "motion": "stretches Al–O"}, {"frequency_cm-1": 537, "symmetry": "E (⊥ c)", "relative_intensity": 2, "raman_active": true, "kinetic_energy": "O 95%"}, {"frequency_cm-1": 550, "symmetry": "E (⊥ c)", "relative_intensity": 7, "raman_active": true, "kinetic_energy": "O 92%", "motion": "stretches Al–O"}, {"frequency_cm-1": 587, "symmetry": "B2", "relative_intensity": null, "raman_active": true, "kinetic_energy": "O 92%"}, {"frequency_cm-1": 601, "symmetry": "A1 (∥ c)", "relative_intensity": 0, "raman_active": true, "kinetic_energy": "O 99%"}, {"frequency_cm-1": 613, "symmetry": "A1 (∥ c)", "relative_intensity": 0, "raman_active": true, "kinetic_energy": "O 99%", "motion": "stretches Al–O"}, {"frequency_cm-1": 636, "symmetry": "E (⊥ c)", "relative_intensity": 24, "raman_active": true, "kinetic_energy": "O 93%", "motion": "stretches Te–O"}, {"frequency_cm-1": 655, "symmetry": "B2", "relative_intensity": null, "raman_active": true, "kinetic_energy": "O 91%"}, {"frequency_cm-1": 657, "symmetry": "E (⊥ c)", "relative_intensity": 13, "raman_active": true, "kinetic_energy": "O 97%", "motion": "stretches Te–O"}, {"frequency_cm-1": 670, "symmetry": "E (⊥ c)", "relative_intensity": 64, "raman_active": true, "kinetic_energy": "O 89%", "motion": "stretches Te–O"}, {"frequency_cm-1": 693, "symmetry": "B2", "relative_intensity": null, "raman_active": true, "kinetic_energy": "O 87%", "motion": "stretches Al–O"}, {"frequency_cm-1": 700, "symmetry": "A1 (∥ c)", "relative_intensity": 0, "raman_active": true, "kinetic_energy": "O 100%", "motion": "stretches Te–O"}, {"frequency_cm-1": 731, "symmetry": "B2", "relative_intensity": null, "raman_active": true, "kinetic_energy": "O 83%, Al 15%", "motion": "stretches Te–O"}, {"frequency_cm-1": 773, "symmetry": "A1 (∥ c)", "relative_intensity": 3, "raman_active": true, "kinetic_energy": "O 98%", "motion": "stretches Te–O and Al–O"}, {"frequency_cm-1": 782, "symmetry": "B2", "relative_intensity": null, "raman_active": true, "kinetic_energy": "O 83%", "motion": "stretches Te–O"}, {"frequency_cm-1": 794, "symmetry": "A1 (∥ c)", "relative_intensity": 0, "raman_active": true, "kinetic_energy": "O 100%", "motion": "stretches Te–O"}, {"frequency_cm-1": 815, "symmetry": "B2", "relative_intensity": null, "raman_active": true, "kinetic_energy": "O 99%", "motion": "stretches Te–O"}]}, "ground_state": {"method": "r²SCAN", "program": "dft", "energy_above_hull_meV_per_atom": 3, "magnetic_order": "none"}, "notes_on_the_results": {"notes": ["The Born charges, as means over directions and each element's atoms, are 3.45 for Ga, 3.26 for Al, 5.20 for Te and −1.99 for O. A line's dipole needn't follow from the mean Born charges, since their principal values run from −2.99 to −1.31 for O."]}, "run_times": {"this_property": ["r²SCAN DFPT Γ-point phonons, permittivity and Born charges with their ground state (18 atoms, 72 k-points, further k-points of its own for the field's response): 53 s on 16 vCPUs (AMD EPYC)."]}}